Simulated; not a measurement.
{"formula": "VRhIr4", "space_group": "Cmmm", "property": "electric field gradients and quadrupole couplings", "method": {"name": "r²SCAN", "program": "dft", "known_error": "These runs use's own PAW data, which differ from the ground state's."}, "notes": ["The gradients are for atoms at rest. Vzz is the tensor's principal value of largest size. A coupling is the size of eQVzz/h, for the isotope's tabulated quadrupole moment Q (Stone, IAEA, INDC(NDS)-0833, 2021). A site's number counts its element's sites in the structure's order.", "Spin–orbit coupling is left out, which can move the gradients at and beside Ir. In our tests it moved some heavy elements' by next to nothing, and Bi's in Bi₂Se₃ by over half."], "caution": "Some of these results are doubtful; see the notes after them.", "structure": {"cell": {"a": 3.811, "b": 11.393, "c": 3.834}, "sites": [["V", "2a", 0, 0, 0], ["Rh", "2c", 0.5, 0, 0.5], ["Ir", "4i", 0, 0.3396, 0], ["Ir", "4j", 0, 0.1662, 0.5]], "relaxed_in": "r²SCAN", "starting_structure": "a calculated one from the Alexandria database"}, "values": {"sites": {"V": {"Vzz_1e21_V_per_m2": 1.43, "asymmetry": 0.49, "isotope": "51V", "quadrupole_coupling_size_MHz": 1.8, "highest_NQR_line_MHz": 0.376}, "Rh": {"Vzz_1e21_V_per_m2": -2.39, "asymmetry": 0.37}, "Ir1": {"Vzz_1e21_V_per_m2": 4.53, "asymmetry": 0.67, "Vzz_axis": "along b", "isotope": "191Ir", "quadrupole_coupling_size_MHz": 89.4, "highest_NQR_line_MHz": 47.9}, "Ir2": {"Vzz_1e21_V_per_m2": 3.81, "asymmetry": 0.78, "Vzz_axis": "along b", "isotope": "191Ir", "quadrupole_coupling_size_MHz": 75.2, "highest_NQR_line_MHz": 41.2}}}, "ground_state": {"method": "r²SCAN", "program": "dft", "energy_above_hull_meV_per_atom": 48, "magnetic_order": "none"}, "notes_on_the_results": {"notes": ["By Löwdin's projections in the DFT code, Ir1's d orbitals hold 7.89 electrons, and dxy + dx²−y² − (dxz + dyz)/2 − dz² is −0.03, with z along the axis of Vzz; Ir2's d orbitals hold 7.89 electrons, and dxy + dx²−y² − (dxz + dyz)/2 − dz² is −0.02, with z along the axis of Vzz. These counts move charge from anions to cations, so they compare only between sites with like neighbours, and to about 0.03 electron. A positive imbalance makes Vzz more positive, but uneven p orbitals, which aren't counted, often outweigh it.", "The gradient at Ir1 and Ir2 is less sure than the known error says.", "At V and Rh, a coarser mesh of k-points may change the gradient by up to a quarter, or by 0.04 × 10²¹ V/m² where it is small."]}, "run_times": {"this_property": ["r²SCAN single point with electric field gradients (6 atoms, 4,500 k-points): 84 s on 4 vCPUs (Intel Xeon).", "r²SCAN single point with electric field gradients on a coarser k-mesh as a check (6 atoms, 2,112 k-points): 82 s on 4 vCPUs (Intel Xeon).", "r²SCAN single point (6 atoms, 972 k-points): 25 s on 4 vCPUs (AMD EPYC).", "Together these used 13 vCPU-minutes."]}}